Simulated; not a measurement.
{"formula": "Co2MnSi", "space_group": "Fm-3m", "property": "Raman spectrum", "method": {"name": "harmonic modes at Γ, from force constants by displacements in r²SCAN", "program": "The DFT code, with our own scripts for the modes and their symmetries", "known_error": "In our tests on 8 metals, half of 23 measured Raman lines were met within 2.1%, but three were 13 to 15% off."}, "notes": ["The lines' areas aren't calculated.", "Scattering by magnons is left out.", "The k-points can move a metal's low modes far: in our tests a denser mesh raised one by half in one metal, and made a large imaginary one real in another.", "The remaining notes are on the crystal's structure and ground state.", "r²SCAN can give a metal moments that are too large, or that the real one lacks, and can choose the wrong order."], "caution": "Some of these results are doubtful; see the notes after them.", "structure": {"cell": {"a": 5.584}, "sites": [["Co", "8c", 0.25, 0.25, 0.25], ["Mn", "4a", 0, 0, 0], ["Si", "4b", 0.5, 0.5, 0.5]], "relaxed_in": "r²SCAN", "starting_structure": "a calculated one from the Materials Project"}, "values": {"lines_allowed_by_symmetry": 1, "strongest_line_cm-1": 274, "strongest_line_percent_of_area": null, "strongest_line_efficiency_1e-9_per_cm_per_sr": null, "total_efficiency_1e-9_per_cm_per_sr": null, "lines": [{"frequency_cm-1": 274, "symmetry": "T2g", "kinetic_energy_and_motion": "Co 100%"}], "optical_modes_by_where_symmetry_allows_them": {"Raman": "T2g", "infrared": "2T1u"}}, "ground_state": {"method": "r²SCAN", "program": "dft", "energy_above_hull_meV_per_atom": 0, "magnetic_order": "ferromagnetic"}, "notes_on_the_results": {"notes": ["In r²SCAN the crystal has no gap, so any laser would be in resonance.", "A separate calculation of its harmonic spectrum, by frozen waves, found no imaginary mode at its own wavevectors."]}, "run_times": {"this_property": ["r²SCAN finite-difference Γ-point phonons with their ground state (4 atoms, 17×17×17 k-mesh, spin-polarised): 91 s on 16 vCPUs (AMD EPYC)."]}}